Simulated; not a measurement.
{"film": "amorphous In–Ga–Zn oxide (In:Ga:Zn = 2:1:1)", "defect": "an oxygen vacancy", "method": "Plane-wave PAW DFT in VASP 6.6.1, with the potentials In_d, Ga_d_GW, Zn, O and H, at 450 eV, in a periodic amorphous cell of about 72 metal atoms, made self-consistent at the one k-point (¼, ¼, ¼). Each run begins with a rough one in PBEsol, which in a charged cell gives a BRMIX warning, as it starts from neutral atoms. Every run is a single point at a structure that r²SCAN relaxed in our DFT code, in a cell that a learned potential had quenched. A defect's structure is a minimum from a search about one site. It needn't be the lowest there, nor its charge the stable one. The cell has one defect for about 100 O, and a uniform background cancels any charge. Its O are matched to the perfect film's by the least movement, which also names any vacant site, and a distance from the defect is from the nearest of that site and its H. The O K edge is the absorption of X-rays by one O's 1s electron, in the dipole approximation, as the mean of three polarisations. The cell is made self-consistent, without spin, with a whole 1s electron or half of one taken from that O and from the cell, in the meta-GGA r²SCAN or LAK. With that density held, the empty levels are found at four special k-points. A line's energy is its level, plus the cost in total energy of the whole hole in the same functional, plus one constant for each method, which puts crystalline ZnO's highest peak at 537.6 eV, the median of seven published spectra, which span 1.1 eV. Lines are Gaussians, 1 eV wide at half height, and there are no vibrations or excitations of a second electron. Everything is for 528 to 548 eV. The edge is where the cross-section first reaches 0.25 Mb, the mean energy is weighted by it, and a peak is a maximum that stands out by 3% of the highest. An initial-state shift is the depth of r²SCAN's 1s level with no hole, less the mean in the perfect cell. For that, the levels of the half of the atoms that lie furthest from the defect are aligned with the perfect cell's. The O is the hydroxyl's, or at a vacancy the one within 4 Å whose level the vacancy changes most, up or down. It's compared with the O at the same site of the perfect film. A film's spectrum would be the mean over all its O. The initial-state shifts aren't corrected for the charged defect's periodic images or background. In, Ga and Zn count as bonded to O within 2.65, 2.35 and 2.5 Å, and to H within 2.45, 2.2 and 2.25, and H to O within 1.3.", "film's_making": "The film is modelled by 8 cubic, periodic and stoichiometric cells of 171 atoms, with no surface and no hydrogen of their own. A learned potential cooled each from a melt, at 10 K/ps from 1,900 to 700 K, at no pressure. r²SCAN relaxed the cells to zero pressure, though a cube keeps a shear stress of about 1 GPa, and aged them: it put a vacancy (neutral, and +2) or a proton at each O, or a hydride beside each metal atom, relaxed, undid that and relaxed again, and kept any form that was over 0.04 eV lower with no O–O or metal–metal bond. A wider search can still find lower ones. A sputtered or ALD film isn't made so, and its structure may differ.", "known_errors": "At three sites in r²SCAN with a whole hole, a 3×3×3 mesh in place of the four k-points changed the cross-section by 1% on average, and moved the edge and peaks by at most 0.1 eV, though a faint peak can come or go. No larger cell was tried, and no second code has repeated a spectrum.", "lab_check": "Six measured peaks of crystalline β-Ga₂O₃, In₂O₃ and Mg(OH)₂ were compared with our nearest ones. On the scale that we had fixed beforehand, from the highest peaks of ZnO and MgO, r²SCAN's with a whole hole were 1.0 eV off on average, or 30% of the peaks' spacing, which misses our bar of 15%. That matched different peaks of MgO, so after seeing the spectra we set the scale here on ZnO alone. On it the miss is 0.5 eV (15%) with a whole hole in either functional, which is no fresh test. Half a hole does as well on the oxides, but gives no separate first peak in the hydroxide. The heights weren't checked, and we found no measured spectrum of a film like these or of a defect.", "series": "O K edges: oxygen vacancies in amorphous In–Ga–Zn oxide (In:Ga:Zn = 2:1:1)", "cell": {"name": "cell 7, site 149", "atoms_with_no_defect": "In36 Ga18 Zn18 O99", "side_Å": 13.11, "film's_density_g/cm³": 6.1}, "charge": "+2", "metals_about_the_vacant_site_in_the_perfect_film": "In3Zn", "atoms_within_4_Å_of_the_defect_or_described_below,_by_their_numbers_in_this_cell,_xyz_in_Å": "the vacant site: 0.00 0.00 0.00; In 21: 2.20 -0.26 -0.10; O 120: -1.80 1.49 0.52; O 161: 1.17 -2.06 -0.55; In 33: 0.06 2.38 0.96; O 76: 1.93 1.76 0.28; Zn 67: -1.72 0.14 2.02; O 160: 0.03 0.63 2.59; In 28: -0.42 -1.86 -1.90; O 108: 0.63 -0.28 -2.79; O 92: -2.34 -1.06 -1.45; O 78: 0.06 2.74 -1.63; In 32: -3.07 0.85 -0.98; O 148: 2.67 -1.04 1.75; Zn 71: 1.17 -0.91 3.09; O 80: -2.71 -1.39 1.64; O 84: 0.39 -2.61 2.54; O 134: 3.49 -0.65 -1.63; Zn 57: -1.44 -2.88 2.22; In 1: 1.83 -3.30 1.24", "about_this_form": ["The film doesn't go back once this defect is undone, so its changes include a lasting rearrangement."], "O": "atom 160", "is": "the most changed O within 4 Å", "neighbours_(and_how_many_O_each_metal_has)": "Zn at 1.91 Å (4 O), Zn at 1.98 Å (4 O), In at 2.20 Å (5 O), In at 2.39 Å (6 O)", "from_the_defect_Å": 2.67, "in_the_perfect_film": "Zn at 1.89 Å (4 O), Zn at 1.89 Å (4 O), In at 2.06 Å (5 O)", "moved_from_there_Å": 0.47, "initial-state_shift_in_r²SCAN_eV": 0.48, "of_which_the_change_from_the_perfect_film_eV": 0.97, "absorption_in_the_perfect_film": {"cross-section_in_Mb_at_every_0.5_eV_from_528_eV": {"r²SCAN, whole hole": "0.00 0.00 0.00 0.00 0.01 0.03 0.10 0.21 0.36 0.52 0.64 0.71 0.80 0.90 0.92 0.90 0.82 0.75 0.71 0.75 0.71 0.62 0.57 0.52 0.53 0.50 0.39 0.32 0.33 0.34 0.37 0.40 0.41 0.40 0.39 0.39 0.39 0.42 0.43 0.41 0.41", "r²SCAN, half a hole": "0.00 0.00 0.00 0.01 0.04 0.09 0.16 0.26 0.38 0.49 0.58 0.66 0.77 0.83 0.89 0.91 0.91 0.96 1.05 0.98 0.83 0.77 0.70 0.69 0.71 0.62 0.50 0.45 0.42 0.43 0.46 0.47 0.46 0.45 0.46 0.45 0.45 0.47 0.47 0.47 0.45", "LAK, whole hole": "0.00 0.00 0.00 0.00 0.01 0.04 0.11 0.23 0.39 0.56 0.68 0.74 0.81 0.89 0.89 0.84 0.76 0.70 0.68 0.72 0.68 0.60 0.53 0.48 0.50 0.48 0.37 0.31 0.31 0.33 0.36 0.40 0.41 0.40 0.39 0.39 0.39 0.42 0.42 0.40 0.41"}, "peaks_in_eV_(and_Mb)": {"r²SCAN, whole hole": "535.0 (0.92), 537.6 (0.75)", "r²SCAN, half a hole": "537.0 (1.05), 539.9 (0.71)", "LAK, whole hole": "534.7 (0.90), 537.6 (0.72), 540.1 (0.51)"}, "edge_eV": {"r²SCAN, whole hole": 531.63, "r²SCAN, half a hole": 531.46, "LAK, whole hole": 531.56}, "mean_energy_eV": {"r²SCAN, whole hole": 538.64, "r²SCAN, half a hole": 538.82, "LAK, whole hole": 538.57}}, "absorption_with_the_defect": {"cross-section_in_Mb_at_every_0.5_eV_from_528_eV": {"r²SCAN, whole hole": "0.00 0.00 0.00 0.00 0.00 0.01 0.05 0.18 0.44 0.71 0.86 0.94 0.98 1.02 0.98 0.81 0.71 0.63 0.59 0.60 0.60 0.59 0.63 0.61 0.56 0.51 0.45 0.36 0.30 0.29 0.32 0.36 0.42 0.45 0.42 0.37 0.37 0.40 0.39 0.35 0.34", "r²SCAN, half a hole": "0.00 0.00 0.00 0.00 0.01 0.04 0.12 0.26 0.45 0.65 0.80 0.94 1.06 1.09 1.01 0.94 0.91 0.86 0.82 0.78 0.71 0.73 0.78 0.76 0.73 0.67 0.55 0.43 0.38 0.38 0.40 0.44 0.48 0.48 0.45 0.44 0.47 0.47 0.41 0.39 0.38", "LAK, whole hole": "0.00 0.00 0.00 0.00 0.00 0.02 0.07 0.23 0.49 0.74 0.86 0.95 1.00 1.01 0.91 0.74 0.65 0.59 0.56 0.57 0.57 0.57 0.61 0.58 0.53 0.49 0.43 0.36 0.29 0.28 0.31 0.36 0.42 0.44 0.40 0.36 0.37 0.39 0.38 0.34 0.33"}, "peaks_in_eV_(and_Mb)": {"r²SCAN, whole hole": "534.6 (1.03), 539.1 (0.63), 544.4 (0.45), 546.7 (0.40)", "r²SCAN, half a hole": "534.4 (1.09), 539.0 (0.78), 544.3 (0.49), 546.2 (0.48)", "LAK, whole hole": "534.3 (1.01), 539.0 (0.61), 544.4 (0.44), 546.6 (0.39)"}, "edge_eV": {"r²SCAN, whole hole": 531.65, "r²SCAN, half a hole": 531.46, "LAK, whole hole": 531.55}, "mean_energy_eV": {"r²SCAN, whole hole": 538.36, "r²SCAN, half a hole": 538.49, "LAK, whole hole": 538.29}}, "change_from_the_perfect_film_eV": {"edge": {"r²SCAN, whole hole": 0.02, "r²SCAN, half a hole": 0.0, "LAK, whole hole": -0.01}, "mean energy": {"r²SCAN, whole hole": -0.28, "r²SCAN, half a hole": -0.32, "LAK, whole hole": -0.28}}, "run_times": ["r²SCAN ground state, with core levels and field gradients, in VASP, 2 runs (170 to 171 atoms): 624 to 644 s each on 16 vCPUs (Intel Xeon).", "r²SCAN single point with a core hole, and its absorption at that density, in VASP, 2 runs (170 to 171 atoms): 2,801 to 3,243 s each on 16 vCPUs (AMD EPYC, Intel Xeon).", "r²SCAN single point with half a core hole, and its absorption at that density, in VASP, 2 runs (170 to 171 atoms): 1,797 to 2,430 s each on 16 vCPUs (AMD EPYC, Intel Xeon).", "LAK single point with a core hole, and its absorption at that density, in VASP, 2 runs (170 to 171 atoms): 2,397 to 5,192 s each on 16 vCPUs (AMD EPYC, Intel Xeon).", "LAK ground state, with core levels and field gradients, in VASP, 2 runs (170 to 171 atoms): 812 to 830 s each on 16 vCPUs (AMD EPYC)."]}